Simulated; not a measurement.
{"formula": "Rb2Au2Se3", "space_group": "C2/c", "property": "electric field gradients and quadrupole couplings", "method": {"name": "r²SCAN+rVV10", "program": "dft", "known_error": "These runs use's own PAW data, which differ from the ground state's."}, "notes": ["The gradients are for atoms at rest. Vzz is the tensor's principal value of largest size. A coupling is the size of eQVzz/h, for the isotope's tabulated quadrupole moment Q (Stone, IAEA, INDC(NDS)-0833, 2021). A site's number counts its element's sites in the structure's order.", "Spin–orbit coupling is left out, which can move the gradients at and beside Au. In our tests it moved some heavy elements' by next to nothing, and Bi's in Bi₂Se₃ by over half.", "The remaining notes are on the crystal's structure and ground state.", "The gap in r²SCAN+rVV10 is typically 20 to 30% too narrow, by our tests."], "structure": {"cell": {"a": 9.517, "b": 12.894, "c": 6.999, "beta": 90.76}, "sites": [["Rb", "8f", 0.2363, 0.1099, 0.1365], ["Au", "8f", 0.0687, 0.2923, 0.459], ["Se", "4e", 0, 0.4332, 0.25], ["Se", "8f", 0.1149, 0.1477, 0.6721]], "relaxed_in": "r²SCAN+rVV10", "starting_structure": "a calculated one, made by putting other elements into a structure from the Materials Project or the Crystallography Open Database and relaxing it with the learned potential PET-OMat"}, "values": {"sites": {"Rb": {"Vzz_1e21_V_per_m2": 1.3, "asymmetry": 0.35, "isotope": "87Rb", "quadrupole_coupling_size_MHz": 4.21, "highest_NQR_line_MHz": 2.15}, "Au": {"Vzz_1e21_V_per_m2": -50.5, "asymmetry": 0.07, "Vzz_axis": "towards a neighbouring Se", "isotope": "197Au", "quadrupole_coupling_size_MHz": 667, "highest_NQR_line_MHz": 334}, "Se1": {"Vzz_1e21_V_per_m2": -24.9, "asymmetry": 0.01}, "Se2": {"Vzz_1e21_V_per_m2": 48.3, "asymmetry": 0.71}}}, "ground_state": {"method": "r²SCAN+rVV10", "program": "dft", "energy_above_hull_meV_per_atom": 33, "magnetic_order": "none"}, "notes_on_the_results": {"notes": ["Among the atoms of Au, Vzz lies along 2 different directions.", "By Löwdin's projections in the DFT code, Au's d orbitals hold 9.71 electrons, and dxy + dx²−y² − (dxz + dyz)/2 − dz² is +0.23, with z along the axis of Vzz. These counts move charge from anions to cations, so they compare only between sites with like neighbours, and to about 0.03 electron. A positive imbalance makes Vzz more positive, but uneven p orbitals, which aren't counted, often outweigh it.", "The gradient at Au is less sure than the known error says. Those of linear gold(I) were 11 to 38% too small, and those of square-planar gold(III) up to 1.9 mm/s off, most of all where the measured one is near zero."]}, "run_times": {"this_property": ["r²SCAN+rVV10 single point with electric field gradients (14 atoms, 90 k-points): 77 s on 4 vCPUs (Intel Xeon).", "r²SCAN+rVV10 single point (14 atoms, 90 k-points): 16 s on 16 vCPUs (Intel Xeon).", "Together these used 9.4 vCPU-minutes."]}}